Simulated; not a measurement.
{"formula": "BaCaMo2O8", "space_group": "I-4m2", "property": "orbital make-up of the electronic states", "method": {"name": "r²SCAN, with Löwdin's projections of the states", "program": "our DFT code", "known_error": "In our tests on 61 crystals, our DFT code and VASP agreed within 0.05 eV on a centre and 1 point on a share nine times in ten, but another choice of orbitals often changes a share by 10 to 60% of itself, and typically moves a centre by 0.1 eV, or by 0.3 for an early metal's d and 0.7 for a metal's p."}, "notes": ["Our DFT code projects the states on free atoms' orbitals, made orthogonal by Löwdin's method, and our own script averages over energy, so counts and shares are approximate.", "A shell's centre is the mean energy of the middle 80% of its filled states, over all its element's atoms, and its marks are the means around their 10% and 90% points. Its count includes its share of the bonds, so a formally empty shell has one too.", "What a shell has below the lowest energy that is counted, as in the 2s bands of N, O and F, is left out, so its count can be short.", "Energies are from the valence-band top, and states are counted down to −12 eV, or −17 for Ba 5p. A shell may have gaps between its marks, so its centre is a mean and needn't be a level. Weight in a distant band can pull a mark far out, and the centre too.", "The shares of the highest filled and the lowest empty state are means over any states that are degenerate with them. Those within 0.3 eV can differ, since a flatter band nearby can outweigh that state.", "The rest of the states lies in shells that aren't named, such as most elements' outer s, or in no orbital, as between the atoms. Most metals' empty p shells aren't projected on, so their neighbours' counts and shares take in part of that weight.", "The empty d shells of Ba and Ca are projected on for the shares, and not for the counts.", "The d shells of Ba and Ca are wide enough to take in part of the neighbours' states, so their weight in the filled states can be too high.", "These states are calculated without spin–orbit coupling, which would split Ba 5p.", "The remaining notes are on the crystal's structure and ground state.", "In a wide-gap oxide of Ti, V, Nb, Ta, Mo or W, the gap in r²SCAN is typically 0 to 15% below the measured edge of absorption, by our tests."], "structure": {"cell": {"a": 7.733, "c": 6.872}, "sites": [["Ba", "2a", 0, 0, 0], ["Ca", "2c", 0, 0.5, 0.25], ["Mo", "2b", 0, 0, 0.5], ["Mo", "2d", 0, 0.5, 0.75], ["O", "8i", 0.1852, 0, 0.6524], ["O", "8i", 0.3255, 0, 0.0848]], "relaxed_in": "r²SCAN", "starting_structure": "a calculated one from the Alexandria database"}, "values": {"filled_shells": {"Ba 5p": {"electrons_per_atom": 5.9, "centre_eV": -8.99, "lower_mark_eV": -9.1, "upper_mark_eV": -6.6}, "Mo 4d": {"electrons_per_atom": 3.4, "centre_eV": -3.21, "lower_mark_eV": -3.7, "upper_mark_eV": -2.6}, "O 2p": {"electrons_per_atom": 4.9, "centre_eV": -1.51, "lower_mark_eV": -3.5, "upper_mark_eV": -0.2}}, "shares_within_0.3_eV_of_the_valence_band_top_percent": {"O 2p": 97, "the rest": 2}, "shares_within_0.3_eV_of_the_conduction_band_bottom_percent": {"Mo 4d": 52, "O 2p": 25, "Ba 5d": 11, "Ca 3d": 8, "the rest": 4}, "shares_of_the_highest_filled_state_percent": {"O 2p": 96, "the rest": 3}, "shares_of_the_lowest_empty_state_percent": {"Mo 4d": 52, "O 2p": 20, "Ba 5d": 15, "Ca 3d": 11, "the rest": 3}}, "ground_state": {"method": "r²SCAN", "program": "our DFT code", "energy_above_hull_meV_per_atom": 84, "magnetic_order": "none"}, "notes_on_the_results": {"notes": ["The highest energy at which Ba 5p holds most of the states is −8.85 eV, and the next band begins 4.95 eV above that."]}, "run_times": {"this_property": ["Our DFT code, r²SCAN single point with density of states, 2 runs (12 atoms, 5×5×5 k-mesh, 11×11×11 k-mesh for the density of states): 21 s each on 16 vCPUs (AMD EPYC).", "Of these, the runs added for the analysis of the shells (methods run: r²SCAN) used 5.6 vCPU-minutes.", "Of these, the runs added for the analysis of the band edges (methods run: r²SCAN) used 5.6 vCPU-minutes.", "A calculation may also rest on runs that weren't added for it."]}}